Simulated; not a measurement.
{"formula": "C13H23BrO", "space_group": "P2_1", "property": "band gap", "method": {"name": "HSE06, without phonons or spin–orbit coupling, but for the values that name the coupling", "program": "dft", "known_error": "In our tests on crystals of molecules or rare-gas atoms, HSE06's gap was 2 to 4.6 eV narrower than our G₀W₀'s and 3.8 narrower than one measured band gap, though 0.3 above one edge of absorption."}, "notes": ["Coordinates of k are in the reciprocal axes of the conventional cell."], "structure": {"cell": {"a": 6.524, "b": 7.87, "c": 12.064, "beta": 96.72}, "sites": [["C", "2a", 0.0249, -0.0016, 0.1822], ["C", "2a", 0.0302, 0.8823, 0.2837], ["C", "2a", 0.0444, 0.9881, 0.3904], ["C", "2a", 0.1577, 0.266, 0.7264], ["C", "2a", 0.181, 0.2372, 0.0858], ["C", "2a", 0.2059, 0.1239, 0.1896], ["C", "2a", 0.2082, 0.231, 0.2967], ["C", "2a", 0.2244, 0.1127, 0.398], ["C", "2a", 0.3179, 0.5, 0.3996], ["C", "2a", 0.3243, 0.388, 0.0889], ["C", "2a", 0.3391, 0.4836, 0.198], ["C", "2a", 0.3668, 0.3789, 0.3067], ["C", "2a", 0.4097, 0.8187, 0.6641], ["H", "2a", 0.0279, 0.9217, 0.1063], ["H", "2a", 0.0251, 0.2919, 0.0794], ["H", "2a", 0.0594, 0.9034, 0.4631], ["H", "2a", 0.055, 0.2917, 0.29], ["H", "2a", 0.1006, 0.5583, 0.6078], ["H", "2a", 0.1208, 0.5694, 0.8273], ["H", "2a", 0.1539, 0.1818, 0.6541], ["H", "2a", 0.1661, 0.186, 0.8011], ["H", "2a", 0.1706, 0.8052, 0.2872], ["H", "2a", 0.1569, 0.5416, 0.3874], ["H", "2a", 0.1886, 0.1606, 0.0107], ["H", "2a", 0.1895, 0.5494, 0.1947], ["H", "2a", 0.2288, 0.1872, 0.4747], ["H", "2a", 0.3001, 0.3408, 0.7309], ["H", "2a", 0.2796, 0.4736, 0.0194], ["H", "2a", 0.305, 0.9273, 0.6632], ["H", "2a", 0.3464, 0.4405, 0.4816], ["H", "2a", 0.3694, 0.0421, 0.4025], ["H", "2a", 0.3649, 0.7245, 0.7225], ["H", "2a", 0.3977, 0.9677, 0.1284], ["H", "2a", 0.3899, 0.7628, 0.5806], ["H", "2a", 0.4162, 0.6128, 0.4008], ["H", "2a", 0.4559, 0.5836, 0.2003], ["O", "2a", 0.3963, 0.0314, 0.1971], ["Br", "2a", 0.3949, 0.8188, 0.9507]], "relaxed_in": "r²SCAN+rVV10", "starting_structure": "a measured one from the Crystallography Open Database"}, "values": {"band_gap_eV": 5.55, "gap_type": "direct", "valence_top_at": "zone-boundary point k = (0, 0, 0.5)", "conduction_bottom_at": "zone-boundary point k = (0, 0, 0.5)", "least_direct_gap_eV": 5.55, "band_gap_with_spin_orbit_eV": 5.55}, "ground_state": {"method": "r²SCAN+rVV10", "program": "dft", "energy_above_hull_meV_per_atom": 73, "band_gap_eV": 4.37, "magnetic_order": "none"}, "notes_on_the_results": {"notes": ["Spin–orbit coupling doesn't change the gap in r²SCAN on this structure, and so is taken not to change HSE06's.", "The remaining notes are on the crystal's structure and ground state.", "Its volume ends 6% smaller than in the measured structure from which it began. The calculation leaves out thermal and zero-point expansion."]}, "run_times": {"this_property": ["HSE06 single point with band energies (76 atoms, 12 k-points, bands at 7 k-points): 52 s on 16 vCPUs (Intel Xeon).", "r²SCAN single point, 2 runs (76 atoms): 11 s (16 k-points) and 39 s (75 k-points) on 16 vCPUs.", "r²SCAN single point with band energies, 4 runs (76 atoms, 16 k-points): from 8 s (bands at 8 k-points) to 45 s (bands at 38 k-points) on 16 vCPUs, summing to 1.8 min.", "r²SCAN+SOC single point with band energies (76 atoms, 16 k-points, with a search for the band edges over many further k-points): 91 s on 16 vCPUs (AMD EPYC).", "Together these used 79 vCPU-minutes.", "Of these, the runs added for a study of the band edges with spin–orbit coupling (methods run: r²SCAN, r²SCAN+SOC) used 66 vCPU-minutes.", "A calculation may also rest on runs that weren't added for it."]}}